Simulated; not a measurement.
{"formula": "YP", "space_group": "Fm-3m", "property": "orbital make-up of the electronic states", "method": {"name": "r²SCAN, with Löwdin's projections of the states", "program": "our DFT code", "known_error": "In our tests on 61 crystals, our DFT code and VASP agreed within 0.05 eV on a centre and 1 point on a share nine times in ten, but another choice of orbitals often changes a share by 10 to 60% of itself, and typically moves a centre by 0.1 eV, or by 0.3 for an early metal's d and 0.7 for a metal's p."}, "notes": ["Our DFT code projects the states on free atoms' orbitals, made orthogonal by Löwdin's method, and our own script averages over energy, so counts and shares are approximate.", "A shell's centre is the mean energy of the middle 80% of its filled states, over all its element's atoms, and its marks are the means around their 10% and 90% points. Its count includes its share of the bonds, so a formally empty shell has one too.", "Energies are from the Fermi level, and states are counted down to −17 eV. A shell may have gaps between its marks, so its centre is a mean and needn't be a level. Weight in a distant band can pull a mark far out, and the centre too.", "Densities of states are of both spins, and are converged to about 5%, except beside narrow peaks and in dips. Those at the Fermi level are averaged over about 0.1 eV, so beside a steep edge they take in its tail.", "The rest of the states lies in shells that aren't named, such as most elements' outer s, or in no orbital, as between the atoms. Most metals' empty p shells aren't projected on, so their neighbours' counts and shares take in part of that weight.", "The d shell of Y is wide enough to take in part of the neighbours' states, so its weight in the filled states and at the Fermi level can be too high."], "values": {"filled_shells": {"Y 4d": {"electrons_per_atom": 1.9, "centre_eV": null, "lower_mark_eV": null, "upper_mark_eV": -1.3}, "P 3p": {"electrons_per_atom": 4.0, "centre_eV": -2.18, "lower_mark_eV": -3.5, "upper_mark_eV": -1.1}}, "states_at_the_fermi_level_per_eV_per_atom": 0.073, "mean_states_per_eV_per_atom_in_ranges_from_the_fermi_level": {"−1.5 to 0 eV": 0.37, "−0.3 to 0 eV": 0.067, "0 to 0.3 eV": 0.068, "0 to 1.5 eV": 0.15}, "shares_at_the_fermi_level_percent": {"P 3p": 49, "Y 4d": 49, "the rest": 3}, "states_at_the_fermi_level_per_eV_per_atom_of_its_element": {"Y 4d": 0.071, "P 3p": 0.071}}, "structure": {"cell": {"a": 5.683}, "sites": [["Y", "4a", 0, 0, 0], ["P", "4b", 0.5, 0.5, 0.5]], "relaxed_in": "r²SCAN", "starting_structure": "a measured one from the Crystallography Open Database"}, "ground_state": {"method": "r²SCAN", "program": "our DFT code", "energy_above_hull_meV_per_atom": 0, "magnetic_order": "none"}, "notes_on_the_results": {"notes": ["Part of Y 4d lies far down, among the s bands, which pull its lower mark down to −8.9 eV, and can pull its centre too, which comes out at −2.85 eV, so neither is given as a value.", "Within 1.5 eV of the Fermi level the density of states, per eV and atom and averaged over about 0.1 eV, is highest (0.97) at the lower end of that range. Within 1.5 eV of the Fermi level it is lowest (0.066) at −0.10 eV."]}, "run_times": {"this_property": ["Our DFT code, r²SCAN single point with density of states (2 atoms, 11×11×11 k-mesh, 20×20×20 k-mesh for the density of states): 2 s on 4 vCPUs (AMD EPYC)."]}}